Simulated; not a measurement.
{"formula": "HfIrBi", "space_group": "F-43m", "property": "Bader charges", "method": {"name": "r²SCAN, with Bader's analysis of the density", "program": "our DFT code", "known_error": "In our tests on over 100 crystals, our DFT code's and VASP's mean charges of an element differed by 0.01 e in the median, and by about 0.3 e at most, in perchlorates, where our DFT code's match a calculation with all the electrons."}, "notes": ["A Bader charge is not an oxidation state: in a salt it's usually smaller, and in an alloy it also counts how the atoms share the space.", "Our own script averages the atoms' charges, and gives any maximum of the density on a bond between two like atoms of a non-metal or metalloid to those atoms.", "Electrons between the atoms, as in an electride, count as an atom's unless the density has a maximum there.", "The values leave out spin–orbit coupling."], "caution": "The crystal's structure or ground state is in some doubt; see the notes after the results.", "structure": {"cell": {"a": 6.417}, "sites": [["Hf", "4a", 0, 0, 0], ["Ir", "4c", 0.25, 0.25, 0.25], ["Bi", "4b", 0.5, 0.5, 0.5]], "relaxed_in": "r²SCAN", "starting_structure": "a calculated one from the Alexandria database"}, "values": {"mean_charges_e": {"Hf": 1.73, "Ir": -1.76, "Bi": 0.03}, "mean_basin_volumes_Å3": {"Hf": 15.1, "Ir": 25.8, "Bi": 25.2}}, "ground_state": {"method": "r²SCAN", "program": "our DFT code", "energy_above_hull_meV_per_atom": 0, "magnetic_order": "none"}, "notes_on_the_results": {"notes": ["The remaining notes are on the crystal's structure and ground state.", "The ground state's bands, in r²SCAN, touch or overlap only slightly, and that functional can close a real gap."]}, "run_times": {"this_property": ["Our DFT code, r²SCAN single point with Bader charges (3 atoms, 15×15×15 k-mesh): 13 s on 4 vCPUs (AMD EPYC)."]}}